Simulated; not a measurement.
{"formula": "RbLuCuSe3", "space_group": "Cmcm", "property": "optical response and colour of a metal", "method": {"name": "r²SCAN+rVV10", "program": "dft", "known_error": "In our tests on 21 metals, its reflectance near 633 nm missed the measured one by 4 percentage points in the median, but by 19 to 28 in copper, TiN and AuAl₂, and in an earlier test by 38 in VN."}, "notes": ["The spectrum is that of independent particles, without local fields or spin–orbit coupling. The free electrons' damping isn't calculated, but taken as 0.1 eV. The transitions between bands are smeared by 0.1 eV, and their lifetimes, which would smooth peaks and dips, are left out.", "A reflectance is a flat surface's at normal incidence, and the colour is that of its mirror reflection in daylight. They and ε are means over polarisations. The film is free-standing and has that mean ε, and the sunlight is AM1.5G. The sphere is far smaller than the wavelength, and a value for a range is a mean over photon energy. The dip is the lowest clear local minimum from 390 to 750 nm, and its place is only rough.", "The lowest plasmon is taken as the first energy at which ε₁ rises through zero with an ε₂ under 2, or under 5 if that zero is sharp. The strongest peak of energy loss can lie far higher. Over 8 eV ε₁ often grazes zero, so the plasmon can be many eV wide, and another zero could have counted. Its energy hasn't been tested against measurement."], "values": {"unscreened_plasma_energy_of_free_electrons_eV": 1.94, "least_unscreened_plasma_energy_over_polarisations_eV": 0.99, "polarisation_of_plasmon_and_onset": "along a", "lowest_plasmon_eV": 13.06, "interband_onset_eV": null, "reflectance_percent": {"450 nm": 15, "550 nm": 12, "633 nm": 12, "650 nm": 11}, "permittivity_at_633_nm": {"ε1": 3.7, "ε2": 1.4}, "dip_in_reflectance": {"wavelength_nm": 660, "reflectance_percent": 11}, "interband_ε2": {"0.5 eV": 17, "0.75 eV": 6.2, "1 eV": 2.9, "1.25 eV": 1.4, "1.5 eV": 1.3, "2 eV": 1.4, "3 eV": 0.57, "5 eV": 3.5}, "colour_CIELAB": {"L*": 42, "a*": 2, "b*": -5, "C*": 5}, "sunlight_absorbed_by_an_opaque_piece_percent": 74, "daylight_through_a_10_nm_film_percent": 85, "width_of_hyperbolic_range_eV": 0.21, "absorption_of_a_small_sphere_in_water_um2_per_um3": {"400 to 700 nm": 4.7, "700 to 1350 nm": 16}, "mean_interband_ε2_from_800_to_2500_nm": 4.7}, "structure": {"cell": {"a": 3.929, "b": 15.126, "c": 10.499}, "sites": [["Rb", "4c", 0, 0.2565, 0.25], ["Lu", "4a", 0, 0, 0], ["Cu", "4c", 0, 0.5369, 0.25], ["Se", "4c", 0, 0.9406, 0.25], ["Se", "8f", 0, 0.3762, 0.5586]], "relaxed_in": "r²SCAN+rVV10", "starting_structure": "a calculated one from the Open Quantum Materials Database"}, "ground_state": {"method": "r²SCAN+rVV10", "program": "dft", "energy_above_hull_meV_per_atom": 30, "magnetic_order": "none"}, "notes_on_the_results": {"notes": ["The free electrons' plasma energy is 1.94 eV (2.5 along a, 1.0 along b and 2.0 along c). The plasmon is given for light polarised along a, where the crystal conducts best. That polarisation's ε₁ first rises through zero at 1.47 eV, but with an ε₂ of 2.7 that is too damped to count as a plasmon. With such a loss a zero counts only if its width is under a fifth of its energy, and this one's width is 1.03 eV. The lowest zero that is sharp, or has little loss, is the plasmon at 13.06 eV. By axis, the lowest plasmons are: none under 8 eV (a zero at 1.47 eV is too damped) along a, none under 8 eV (a zero at 0.65 eV is too damped) along b and 1.35 eV along c.", "Up to 8 eV, the mean ε₂ of the transitions between bands has a local peak of 7.2 at 4.0 eV. For light polarised along a, the ε₂ of the transitions between bands is already over 1 at 0.3 eV, the lowest energy that is looked at, so no onset is given. But it falls under 1 higher up. Counting only energies below 5 eV, it stays there longest from 2.40 eV, and that stretch ends at 3.18 eV. A clear window, in which it stays under 1 just above the plasmon, is looked for only where the plasmon lies under 5 eV.", "At 633 nm, by axis, ε is 2.2 + 1.5i along a, 5.2 + 2.4i along b and 3.6 + 0.32i along c. Depending on the polarisation, it reflects 8% along a, 18% along b and 10% along c, a contrast of 10 points.", "Between 0.5 and 5 eV, a small sphere of it in water absorbs with its most prominent peak at 1.12 eV, where its cross-section for each volume is 40 μm² per μm³ and ε is −3.1 + 1.5i for the polarisation that absorbs most. The sphere's plasmon needs ε₁ near −3.5 and a small ε₂.", "From 0.71 eV to 0.92 eV the crystal is hyperbolic: ε₁ is negative for one polarisation and positive for another, and in both larger in size than ε₂. The loss matters least at 0.80 eV, where ε is −18 + 11i along a, 4.0 + 2.3i along b and −12 + 2.9i along c. Its lower end is set by the positive ε₁, and just beyond it ε is 1.6 + 1.9i along b. Its upper end is set by the positive ε₁, and just beyond it ε is 4.1 + 4.3i along b."]}, "run_times": {"this_property": ["r²SCAN+rVV10 single point with independent-particle optics (12 atoms, 240 k-points, 120-point k-mesh for the optics, 198 bands, k·p interpolation between the k-points): 75 s on 16 vCPUs (Intel Xeon)."]}}